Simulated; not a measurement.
{"formula": "Mg5SeS4", "space_group": "I4/mmm", "property": "point defect", "of": {"defect": "Fe on Mg's site", "site": ["Mg", "2a", 0, 0, 0]}, "method": {"name": "HSE06 supercell at one k-point, with the atoms held where r²SCAN left them after a search in PBEsol, and corrected for its size", "program": "VASP 6.6.1, with our DFT code for the band gap and the permittivities, and pydefect 0.10.1 for the correction", "known_error": "Twelve levels of V to Ni in five semiconductors, none an oxide or halide, lay 0.2 eV too near the valence band on average and up to 0.75."}, "notes": ["An electron that might trap itself beside it wasn't sought. Only the nearest neighbours are listed, so longer bonds may be left out.", "The remaining notes are on the crystal's structure and ground state.", "The gap in r²SCAN is typically 20 to 30% too narrow, by our tests."], "caution": "Some of these results are doubtful; see the notes after them.", "values": {"host_band_gap_eV": 3.51, "stable_charges": [1, 0, -1], "transition_levels": [{"charges": "+1/0", "above_valence_band_eV": 0.74, "below_conduction_band_eV": 2.77}, {"charges": "0/-1", "above_valence_band_eV": 3.18, "below_conduction_band_eV": 0.34}]}, "structure": {"cell": {"a": 3.722, "c": 26.274}, "sites": [["Mg", "2a", 0, 0, 0], ["Mg", "4e", 0, 0, 0.2003], ["Mg", "4e", 0, 0, 0.3964], ["Se", "2b", 0, 0, 0.5], ["S", "4e", 0, 0, 0.1018], ["S", "4e", 0, 0, 0.2989]], "relaxed_in": "r²SCAN", "starting_structure": "a calculated one from the Alexandria database"}, "ground_state": {"method": "r²SCAN", "program": "our DFT code", "energy_above_hull_meV_per_atom": 13, "magnetic_order": "none"}, "notes_on_the_results": {"notes": ["Charges from +4 to −2 were calculated, in a supercell of 90 atoms whose images lie 11.2 Å apart. There, at one mean-value k-point, away from Γ, VASP relaxed 40 defect structures with PBEsol, and then, with r²SCAN, the best at each charge that the defect held. A relaxation stops, often at its first step in the second functional, once it is predicted to gain under 4 meV more in the first or 8 meV in the second, and that gain is counted. One that runs out of steps may have up to 50 meV left. The size correction (after Kumagai and Oba) uses a static permittivity of 15.5 to 15.9 by axis. Of three sites it is on the one that is lowest at a charge of 0, by 0.32 and 0.32 eV in PBEsol. Its other charges were started only there, and on another site its levels may differ.", "VASP then ran HSE06 on six of the defect's structures and on the perfect cell, with the atoms held. Those are the states that were stable in r²SCAN or might become so, with any other spin that lay lowest in PBEsol but that neither of the two could hold, and the hybrid hasn't tested any other charge. The valence-band top is the perfect cell's highest level, moved by r²SCAN's step from its k-point to the true top, and the gap of 3.5 eV is HSE06's by our DFT code.", "As the Fermi level rises through the gap, the defect's charge goes from +1 to 0, then −1. (+1/0) lies 0.74 eV above the valence-band top and 2.77 eV below the conduction-band bottom. (0/−1) lies 3.18 eV above the valence-band top and 0.34 eV below the conduction-band bottom.", "Counting from the valence-band top, the study from r²SCAN's energies, in the same gap, has (+2/+1) at 0.20 eV; (+1/0) at 1.23 eV; (0/−1) at 3.04 eV.", "At a charge of 0, with four unpaired electrons and 95% of the atoms' spin on one Fe, it has 4 Se at 2.61 Å and 2 S at 2.63 Å, where Mg had 4 Se at 2.63 Å and 2 S at 2.68 Å. At a charge of −1, with three unpaired electrons and 98% of the atoms' spin on one Fe, it has 4 Se at 2.64 Å and 2 S at 2.72 Å, where Mg had 4 Se at 2.63 Å and 2 S at 2.68 Å. At a charge of +1, with five unpaired electrons and 87% of the atoms' spin on one Fe, it has 4 Se at 2.57 Å and 2 S at 2.59 Å, where Mg had 4 Se at 2.63 Å and 2 S at 2.68 Å.", "In HSE06 some of the charge is in a band at a charge of +4, so that state is left out.", "At a charge of −2 at least one starting structure didn't settle, or rearranged the whole cell, and is left out. Where Fe has a partly filled d or f shell, its levels are less sure, since its structures and spins come from semilocal functionals, and a hybrid too can misplace such a shell.", "HSE06 often makes so wide a gap too narrow, by a few tenths of an eV or, in the widest, by over 2 eV, so levels may lie further from one edge or both than is given, and one just inside the true gap may be missed."]}, "run_times": {"this_property": ["Our DFT code, r²SCAN single point (10 atoms, 49 k-points): 6 s on 4 vCPUs (AMD EPYC).", "Our DFT code, HSE06 single point with band energies (10 atoms, 25 k-points, bands at 4 k-points): 22 s on 16 vCPUs (AMD EPYC).", "Our DFT code, r²SCAN single point with band energies (10 atoms, 144 k-points, bands at 4 k-points): 6 s on 4 vCPUs (AMD EPYC).", "Our DFT code, r²SCAN DFPT Γ-point phonons, permittivity and Born charges with their ground state (10 atoms, 49 k-points, further k-points of its own for the field's response): 23 s on 16 vCPUs (Intel Xeon).", "pydefect, finite-size charge corrections, 46 runs: 2 to 3 s each on 4 vCPUs (AMD EPYC), summing to 1.9 min.", "Its runs, timed or not, include those on the perfect crystal, and the semilocal search for the defect's structures."]}}